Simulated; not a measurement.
{"formula": "La2Ni4CuGe3", "space_group": "P-4m2", "property": "optical response and colour of a metal", "method": {"name": "r²SCAN", "program": "dft", "known_error": "In our tests on 21 metals, its reflectance near 633 nm missed the measured one by 4 percentage points in the median, but by 19 to 28 in copper, TiN and AuAl₂, and in an earlier test by 38 in VN."}, "notes": ["The spectrum is that of independent particles, without local fields or spin–orbit coupling. The free electrons' damping isn't calculated, but taken as 0.1 eV. The transitions between bands are smeared by 0.1 eV, and their lifetimes, which would smooth peaks and dips, are left out.", "A reflectance is a flat surface's at normal incidence, and the colour is that of its mirror reflection in daylight. They and ε are means over polarisations. The film is free-standing and has that mean ε, and the sunlight is AM1.5G. The sphere is far smaller than the wavelength, and a value for a range is a mean over photon energy.", "r²SCAN misplaces the f levels of La, so the transitions from or to them are unreliable.", "The lowest plasmon is taken as the first energy at which ε₁ rises through zero with an ε₂ under 2, or under 5 if that zero is sharp. The strongest peak of energy loss can lie far higher. Over 8 eV ε₁ often grazes zero, so the plasmon can be many eV wide, and another zero could have counted. Its energy hasn't been tested against measurement."], "structure": {"cell": {"a": 4.185, "c": 9.608}, "sites": [["La", "2g", 0, 0.5, 0.2534], ["Ni", "1a", 0, 0, 0], ["Ni", "1b", 0.5, 0.5, 0], ["Ni", "2g", 0, 0.5, 0.6251], ["Cu", "1c", 0.5, 0.5, 0.5], ["Ge", "1d", 0, 0, 0.5], ["Ge", "2g", 0, 0.5, 0.8753]], "relaxed_in": "r²SCAN", "starting_structure": "a calculated one from the Alexandria database"}, "values": {"unscreened_plasma_energy_of_free_electrons_eV": 3.89, "least_unscreened_plasma_energy_over_polarisations_eV": 2.98, "polarisation_of_plasmon_and_onset": "across c", "lowest_plasmon_eV": 14.47, "interband_onset_eV": null, "reflectance_percent": {"450 nm": 40, "550 nm": 50, "633 nm": 57, "650 nm": 56}, "permittivity_at_633_nm": {"ε1": -3.4, "ε2": 18}, "interband_ε2": {"0.5 eV": 76, "0.75 eV": 31, "1 eV": 23, "1.25 eV": 21, "1.5 eV": 17, "2 eV": 17, "3 eV": 10, "5 eV": 7.2}, "plasmonic_quality_−ε1/ε2_at_633_nm": 0.19, "colour_CIELAB": {"L*": 77, "a*": 2, "b*": 11, "C*": 11}, "sunlight_absorbed_by_an_opaque_piece_percent": 43, "daylight_through_a_10_nm_film_percent": 32, "width_of_hyperbolic_range_eV": 0.0, "absorption_of_a_small_sphere_in_water_um2_per_um3": {"400 to 700 nm": 20, "700 to 1350 nm": 6.9}, "mean_interband_ε2_from_800_to_2500_nm": 29}, "ground_state": {"method": "r²SCAN", "program": "dft", "energy_above_hull_meV_per_atom": 3, "magnetic_order": "none"}, "notes_on_the_results": {"notes": ["The free electrons' plasma energy is 3.89 eV (4.3 across c and 3.0 along c). The plasmon is given for light polarised across c, where the crystal conducts best. That polarisation's ε₁ first rises through zero at 1.45 eV, but with an ε₂ of 17 that is too damped to count as a plasmon. The lowest zero that is sharp, or has little loss, is the plasmon at 14.47 eV.", "Up to 8 eV, the mean ε₂ of the transitions between bands has local peaks of 10 at 4.3 eV and 7.6 at 6.8 eV. For light polarised across c, the ε₂ of the transitions between bands is already over 1 at 0.3 eV, the lowest energy that is looked at, so no onset is given. A clear window, in which it stays under 1 just above the plasmon, is looked for only where the plasmon lies under 5 eV.", "At 633 nm, depending on the polarisation, it reflects 56% across c and 59% along c, a contrast of 3 points.", "The absorption of a small sphere of it in water has no strong, clear peak between 0.5 and 5 eV, but rises to 63 μm² per μm³ by 5 eV. The sphere's plasmon needs ε₁ near −3.5 and a small ε₂.", "From 2.54 eV to 3.53 eV, ε₁ is negative for one polarisation and positive for another, and that is the widest of several such stretches. But to count as hyperbolic it has to be larger in size than ε₂ in both, and no such range is 0.05 eV wide. Within that stretch it comes nearest at 2.59 eV, where ε is −2.0 + 11i across c and 1.2 + 6.7i along c."]}, "run_times": {"this_property": ["r²SCAN single point with independent-particle optics (10 atoms, 384 k-points, 192-point k-mesh for the optics, 176 bands, k·p interpolation between the k-points): 2.0 min on 4 vCPUs (AMD EPYC)."]}}